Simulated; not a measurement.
{"formula": "Mn6FeCo", "space_group": "P4/mmm", "property": "magnetic moments under pressure", "method": {"name": "r²SCAN, from cells of slightly less and more volume with the shape and atoms relaxed, at 0 K", "program": "dft", "known_error": "In our tests of r²SCAN on three strongly magnetic metals, the net moment's fall with pressure was within 12% of the measured one in two of them, but three times too small in YFe₂, and in 29 crystals whose d ln m/d ln V was 1 or more, another meta-GGA found no magnetic order in half, and typically differed by a factor of two in the rest."}, "notes": ["r²SCAN can give V, Cr or Mn moments that are too large, or that the real metal lacks, and may then make it far too soft. In one test, on ten metals in which a third or more of the atoms were of those elements and had at least 1 μB, three bulk moduli were 24 to 43% below the measured ones, and the rest within 18%.", "The remaining notes are on the crystal's structure and ground state.", "r²SCAN puts the magnetic metals Cr, Fe and Co too low in energy beside many of their compounds, so one that has been made can seem unstable, most of all where that element is among its competing phases.", "r²SCAN can give a metal moments that are too large, or that the real one lacks, and can choose the wrong order.", "r²SCAN's large moments on Mn made several metals' volumes over 5% too large in our tests."], "caution": "The crystal's structure or ground state is in some doubt; see the notes after the results.", "structure": {"cell": {"a": 5.597, "c": 3.252}, "sites": [["Mn", "2e", 0, 0.5, 0.5], ["Mn", "4j", 0.2491, 0.2491, 0], ["Fe", "1b", 0, 0, 0.5], ["Co", "1d", 0.5, 0.5, 0.5]], "relaxed_in": "r²SCAN", "starting_structure": "a calculated one from the Alexandria database"}, "values": {"log_moment_slope_with_log_volume": 0.72, "hydrostatic_bulk_modulus_GPa": 112}, "ground_state": {"method": "r²SCAN", "program": "dft", "energy_above_hull_meV_per_atom": 59, "magnetic_order": "ferrimagnetic"}, "notes_on_the_results": {"notes": ["With 2% less and more volume (steps of 0.02 in ln V), and the shape and atoms relaxed, in the same magnetic order, the pressure changes by +2.42 and −2.07 GPa, which is a bulk modulus of 112 GPa. Each 1% of volume changes a by 0.34% and c by 0.32%.", "The integral of the spin density's size, which is 3.08 μB per atom, changes by −1.46% when squeezed and by +1.44% when stretched, so d ln m/d ln V is 0.72. The net moment changes by −0.041 and +0.067 μB per formula unit.", "The remaining notes are on the crystal's structure and ground state.", "The crystal's relaxation moved far from the starting structure.", "The crystal's relaxation began in space group Cmmm with 8 atoms in the primitive cell, and ended within 0.03 Å of the higher symmetry of space group P4/mmm."]}, "run_times": {"this_property": ["r²SCAN relaxation in a fixed cell, 7 runs (8 atoms, 882 k-points, spin-polarised): from 41 s (1 step) to 76 s (2 steps) on 16 vCPUs (AMD EPYC), summing to 6.2 min."]}}